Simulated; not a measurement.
{"stack": "SiO₂ on relaxed Si₀.₂₅Ge₀.₇₅(001)", "model": "The clean cell has 212 atoms and is 11.2 × 11.2 Å in the plane. It repeats 18 Å of Si₀.₂₅Ge₀.₇₅ and 12 Å of amorphous SiO₂, with no vacuum. In the plane the Si₀.₂₅Ge₀.₇₅ has r²SCAN's lattice constant (a = 5.611 Å). The alloy is ordered, but its atoms that bond to the film's anions are all Si, and those that bear H are Ge. Its band edges are those of a 16-atom cell of another order, which in r²SCAN lay within 0.06 eV (about 10% of the gap) of the mean of six random 64-atom ones. The film is one small, fully bonded network of about 2.2 g/cm³, which stands in for the glass. The channel's atoms with one, two and three bonds to O number 5, 2 and 1 at interface 1, and 4, 3 and 2 at interface 2. The cell has the bonds of a model of SiO₂ on relaxed Si₀.₅Ge₀.₅(001). That is one of 48 networks that were annealed by switching bonds under a model of springs, with four H atoms on chosen sorts of site. The learned potential PET-MAD relaxed the lowest, and r²SCAN chose among eight for a low energy, a clean gap, a small field in the channel and a usual density. The cell was aged until 47 anneals and pushes with PET-MAD proposed nothing that r²SCAN put 0.01 eV lower. r²SCAN then relaxed its atoms and its period. A real interface has many local structures, and this is only one. The alloy's order has two planes of pure Ge and two of half Ge in turn, which a trend with depth will follow.", "method": "Plane-wave PAW DFT, with waves that fade out about a cutoff of 510 eV and end at 561, the one k-point (¼, ¼, ¼) and 0.01 eV of Gaussian smearing. The meta-GGA r²SCAN and the screened hybrid HSE06 each relaxed all the atoms, at a fixed lattice. A layer's band edges are calculated apart, in the same functional on a k-mesh, and lined up by the potential at its inner atoms. They are the bulk material's, and lack a thin layer's confinement, though a monolayer's are those of the lone sheet. A crystal's have r²SCAN's shift from spin–orbit coupling, which nothing else has, and a glass's lie in the tails of its bands. The edges of Si₀.₂₅Ge₀.₇₅ are its own crystal's, with the stack's lattice, over the whole zone and with r²SCAN's shift from spin–orbit coupling. The edges of amorphous SiO₂ are the mean highest filled and lowest empty levels of 6 bulk cells of about 110 atoms, less any on an atom that lacks a bond. They lie in its bands' tails, lack spin–orbit coupling, and in HSE06 scatter by 0.03 and 0.02 eV. Learned potentials quenched those cells, which were picked from more for a low energy and a wide gap, and DFT relaxed them.", "known_errors": "Against 36 measured valence offsets at insulators, HSE06 was 0.73 eV off on average (36% of their size), mostly too low. That missed our marks, but beat predicting no change between like cases. Against 21 measured barriers for electrons, counted from either edge of the channel, HSE06 was 0.62 eV off on average (19% of their size). That missed our marks, but beat predicting no change between like cases. Laboratories differ by over 1 eV on several of these pairs, and many samples have an interlayer that these stacks lack. This stack's HSE06 barrier for electrons from Si₀.₂₅Ge₀.₇₅ into amorphous SiO₂, as a mean over its interfaces, is 0.81 eV (26%) under one laboratory's measurement. So small an interface with a glass has a dipole of its own: over the unstrained models of SiO₂ on Si(001), HSE06's barrier for holes runs from 3.4 to 4.1 eV, a range of 18%. G₀W₀'s edges aren't shown to be better than the hybrids'. It has no vertex terms or vibrations, its gap of Si is 1.41 eV, or 26% over the 1.12 measured at room temperature, and a start from r²SCAN made seven crystals' gaps 6 to 15% narrower.", "band_offsets": [{"at": "interface 1, relaxed Si₀.₂₅Ge₀.₇₅(001) under SiO₂", "from": "Si₀.₂₅Ge₀.₇₅", "into": "amorphous SiO₂", "barrier for holes, eV": {"HSE06": 4.35, "HISS": 4.92, "TASK": 4.1, "r²SCAN": 3.72}, "barrier for electrons, eV": {"HSE06": 2.29, "HISS": 2.51, "TASK": 3.57, "r²SCAN": 2.17}}, {"at": "interface 2, relaxed Si₀.₂₅Ge₀.₇₅(001) under SiO₂", "from": "Si₀.₂₅Ge₀.₇₅", "into": "amorphous SiO₂", "barrier for holes, eV": {"HSE06": 4.38, "HISS": 4.92, "TASK": 4.14, "r²SCAN": 3.74}, "barrier for electrons, eV": {"HSE06": 2.26, "HISS": 2.51, "TASK": 3.54, "r²SCAN": 2.14}}], "layers": [{"material": "Si₀.₂₅Ge₀.₇₅", "heights_angstrom": [0.0, 18.4], "bulk_gap_eV": {"HSE06": 0.83, "HISS": 1.11, "TASK": 0.82, "r²SCAN": 0.48}, "the edges' shifts by G₀W₀ from HSE06, in the bulk crystal, eV": {"valence": -0.53, "conduction": -0.35}, "HSE06's slope of an electron's energy along z, eV/nm, by a fit that is drawn towards zero where the sites scatter": -0.02}, {"material": "amorphous SiO₂", "heights_angstrom": [18.4, 30.5], "bulk_gap_eV": {"HSE06": 7.47, "HISS": 8.54, "TASK": 8.5, "r²SCAN": 6.36}, "HSE06's slope of an electron's energy along z, eV/nm, by a fit that is drawn towards zero where the sites scatter": 0.01}], "this_cell's_own_gap_at_its_k_point_eV": {"HSE06": 1.76, "HISS": 2.02, "TASK": 1.81, "r²SCAN": 1.39}, "structure_in_HSE06": {"lattice_angstrom": [[11.221, 0.0, 0.0], [0.0, 11.221, 0.0], [0.068, 0.598, 30.488]], "symbols": ["Si", "Si", "Ge", "Si", "Ge", "Si", "Si", "Si", "Ge", "Si", "Ge", "Ge", "Ge", "Ge", "Si", "Ge", "Ge", "Ge", "Ge", "Ge", "Ge", "Ge", "Ge", "Ge", "Ge", "Si", "Ge", "Si", "Ge", "Si", "Ge", "Si", "Ge", "Si", "Ge", "Si", "Ge", "Si", "Ge", "Si", "Ge", "Ge", "Ge", "Ge", "Ge", "Ge", "Ge", "Ge", "Ge", "Ge", "Ge", "Ge", "Ge", "Ge", "Ge", "Ge", "Ge", "Si", "Ge", "Si", "Ge", "Si", "Ge", "Si", "Ge", "Si", "Ge", "Si", "Ge", "Si", "Ge", "Si", "Ge", "Ge", "Ge", "Ge", "Ge", "Ge", "Ge", "Ge", "Ge", "Ge", "Ge", "Ge", "Ge", "Ge", "Ge", "Ge", "Ge", "Si", "Ge", "Si", "Ge", "Si", "Ge", "Si", "Si", "Si", "Si", "Ge", "Si", "Ge", "Si", "Si", "Si", "H", "H", "Si", "H", "O", "O", "H", "Si", "Si", "Si", "Si", "Si", "Si", "Si", "Si", "Si", "Si", "Si", "Si", "Si", "Si", "Si", "Si", "Si", "Si", "Si", "Si", "Si", "Si", "Si", "Si", "Si", "Si", "Si", "Si", "Si", "Si", "O", "O", "O", "O", "O", "O", "O", "O", "O", "O", "O", "O", "O", "O", "O", "O", "O", "O", "O", "O", "O", "O", "O", "O", "O", "O", "O", "O", "O", "O", "O", "O", "O", "O", "O", "O", "O", "O", "O", "O", "O", "O", "O", "O", "O", "O", "O", "O", "O", "O", "O", "O", "O", "O", "O", "O", "O", "O", "O", "O", "O", "O", "O", "O", "O", "O", "O", "O", "O", "O"], "positions_angstrom": [[0.97, 1.48, 0.81], [4.8, 4.83, 0.73], [1.67, 7.42, 0.49], [5.04, 10.74, -0.2], [6.68, 1.17, 0.5], [9.64, 4.5, 0.9], [6.69, 6.38, 0.74], [10.09, 10.37, 0.83], [11.06, 3.04, 2.11], [2.77, 0.38, 1.82], [0.11, 8.64, 1.97], [2.91, 5.82, 1.88], [5.68, 2.93, 1.93], [8.35, 0.19, 2.03], [5.89, 8.37, 1.72], [8.32, 5.75, 2.34], [1.46, 4.41, 3.34], [4.18, 1.61, 3.33], [1.59, 10.03, 3.32], [4.3, 7.27, 3.29], [7.01, 4.19, 3.59], [9.71, 1.6, 3.52], [7.05, 9.82, 3.33], [9.87, 7.28, 3.43], [0.04, 0.14, 4.75], [2.83, 3.01, 4.76], [0.04, 5.78, 4.78], [2.92, 8.63, 4.75], [5.59, 11.31, 4.69], [8.44, 2.94, 4.99], [5.57, 5.75, 4.79], [8.48, 8.61, 4.83], [1.44, 1.6, 6.13], [4.18, 4.37, 6.17], [1.48, 7.23, 6.12], [4.24, 9.98, 6.16], [7.0, 1.49, 6.19], [9.86, 4.38, 6.2], [7.07, 7.17, 6.14], [9.86, 9.98, 6.17], [0.03, 2.99, 7.57], [2.85, 0.16, 7.55], [0.03, 8.6, 7.56], [2.83, 5.78, 7.56], [5.59, 2.96, 7.55], [8.47, 11.35, 7.58], [5.64, 8.6, 7.54], [8.46, 5.77, 7.58], [1.44, 4.36, 9.0], [4.21, 1.58, 9.01], [1.46, 9.97, 9.0], [4.23, 7.2, 8.98], [7.05, 4.33, 8.98], [9.84, 1.58, 8.99], [7.06, 9.95, 9.0], [9.84, 7.2, 9.0], [0.03, 11.38, 10.41], [2.85, 3.0, 10.4], [11.22, 5.74, 10.4], [2.86, 8.59, 10.39], [5.64, 11.38, 10.4], [8.47, 2.97, 10.38], [5.61, 5.75, 10.37], [8.44, 8.59, 10.39], [1.47, 1.61, 11.8], [4.22, 4.37, 11.76], [1.46, 7.16, 11.76], [4.24, 9.96, 11.75], [7.09, 1.6, 11.79], [9.82, 4.33, 11.77], [7.03, 7.18, 11.77], [9.81, 9.96, 11.74], [11.24, 3.01, 13.21], [2.91, 11.39, 13.15], [11.18, 8.55, 13.08], [2.83, 5.72, 13.2], [5.66, 3.06, 13.15], [8.49, 11.37, 13.18], [5.59, 8.57, 13.19], [8.43, 5.72, 13.14], [1.45, 4.35, 14.72], [4.34, 1.61, 14.57], [1.39, 9.96, 14.41], [4.14, 7.19, 14.64], [7.0, 4.46, 14.68], [9.84, 1.6, 14.63], [7.09, 9.92, 14.57], [9.84, 7.09, 14.55], [0.09, 11.35, 15.94], [2.89, 2.88, 16.03], [11.24, 5.82, 16.13], [2.66, 8.6, 15.92], [5.76, 11.37, 15.99], [8.43, 3.02, 15.98], [5.57, 5.92, 16.14], [8.51, 8.53, 15.93], [2.05, 0.87, 17.11], [4.27, 4.3, 17.37], [0.83, 7.84, 17.26], [3.77, 10.38, 17.02], [7.22, 1.56, 17.34], [9.91, 4.2, 17.48], [7.07, 7.39, 17.42], [10.31, 9.52, 17.1], [8.89, 5.49, 19.22], [10.93, 3.16, 17.96], [3.97, 10.02, 18.49], [0.11, 6.48, -0.98], [2.68, 8.44, -0.05], [3.66, 11.71, 30.94], [5.45, 9.89, 30.95], [7.37, 1.72, -0.74], [0.33, 6.7, 19.97], [4.23, 5.99, 21.71], [4.09, 1.38, 24.86], [10.23, 10.91, 26.0], [2.93, 1.6, 19.71], [4.51, 10.59, 27.21], [6.71, 4.26, 20.98], [7.17, 5.93, 24.66], [1.18, 2.87, 28.38], [1.43, 11.03, 27.5], [6.66, 9.16, 19.95], [4.43, 9.01, 21.73], [5.19, 7.6, 26.44], [8.07, 5.44, 29.07], [10.57, 11.48, 21.94], [5.55, 2.67, 18.53], [9.67, 9.15, 23.49], [10.14, 5.0, 24.65], [10.73, 5.08, 27.6], [2.57, 11.36, 22.37], [2.4, 4.63, 19.75], [0.51, 6.9, 23.06], [3.21, 6.31, 24.49], [10.31, 9.75, 28.7], [3.23, 3.88, 26.41], [5.24, 5.17, 28.22], [6.94, 8.01, 22.61], [6.58, 3.05, 23.9], [9.01, 11.09, 19.37], [9.35, 1.96, 24.35], [7.76, 6.27, 18.37], [11.21, 0.91, 30.86], [1.33, 1.38, 27.8], [3.21, 2.45, 25.68], [9.81, 1.21, 25.71], [9.23, 5.58, 27.96], [3.94, 7.39, 25.44], [8.15, 4.82, 20.5], [7.71, 10.37, 20.03], [9.68, 10.07, 24.78], [1.93, 7.0, 23.81], [9.89, 9.96, 18.63], [2.29, 3.05, 19.85], [5.22, 9.69, 20.48], [8.67, 4.48, 30.26], [0.91, 5.22, 19.65], [6.9, 6.5, 23.16], [2.8, 5.02, 25.35], [6.8, 4.77, 28.35], [5.55, 8.81, 22.91], [10.64, 6.17, 30.61], [2.19, 3.84, 27.62], [3.2, 1.0, 21.17], [10.97, 5.17, 26.02], [5.21, 2.22, 24.06], [4.52, 4.99, 29.66], [8.15, 8.7, 23.36], [9.59, 10.3, 27.36], [6.86, 3.49, 22.38], [10.35, 8.16, 28.87], [0.62, 10.78, 26.11], [11.02, 5.49, 23.39], [10.94, 3.56, 28.14], [8.77, 5.83, 24.83], [2.91, 10.44, 27.37], [9.97, 0.62, 20.47], [6.2, 3.18, 19.92], [7.53, 6.83, 29.75], [3.11, 0.66, 23.8], [1.01, 7.71, 18.9], [4.36, 1.61, 18.96], [10.75, 8.0, 23.71], [3.99, 7.52, 21.28], [7.15, 8.01, 21.0], [4.76, 11.58, 25.94], [3.0, 5.14, 21.15], [3.31, 5.08, 18.49], [0.67, 7.15, 21.48], [5.04, 11.16, 28.65], [7.74, 2.03, 24.35], [5.59, 5.43, 21.06], [5.01, 6.72, 27.78], [1.86, 0.82, 18.77], [10.08, 9.96, 22.17], [4.21, 5.84, 23.32], [0.96, 11.47, 22.17], [6.53, 6.99, 25.71], [0.64, 10.23, 28.67], [6.5, 8.54, 18.46], [4.66, 4.2, 27.08], [3.14, 9.84, 22.19], [9.89, 3.46, 24.37], [9.92, 1.25, 23.02], [6.56, 4.43, 24.78], [9.5, 10.39, 29.94], [1.56, 2.83, 29.94], [9.95, 6.59, 19.78], [5.22, 9.16, 26.86], [0.58, 6.09, 28.29], [8.41, 0.91, 18.29]]}, "run_times": ["r²SCAN relaxation (212 atoms): 55 s on 16 vCPUs (AMD EPYC).", "r²SCAN single point with a search for lower states in the DFT code (212 atoms): 140 s on 16 vCPUs (AMD EPYC).", "HSE06 relaxation (212 atoms): 328 s on 16 vCPUs (AMD EPYC).", "HSE06 single point with a search for lower states in the DFT code (212 atoms): 38 s on one H200.", "HISS single point with a search for lower states in the DFT code (212 atoms): 64 s on one H100.", "TASK single point with a search for lower states in the DFT code (212 atoms): 139 s on 16 vCPUs (AMD EPYC)."]}